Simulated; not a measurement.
{"formula": "Zr2FeP2", "space_group": "C2/m", "property": "band gap", "method": {"name": "HSE06, without phonons or spin–orbit coupling", "program": "dft", "known_error": "In our tests HSE06 closed several narrow gaps, of up to 0.3 eV, and an optical one of 0.75 eV. A zero can also be false where the real crystal has a lower symmetry."}, "notes": ["The run keeps the crystal's symmetry, so it could miss a gap that needs orbitals or charges to order.", "The remaining notes are on the crystal's structure and ground state.", "r²SCAN puts the magnetic metals Cr, Fe and Co too low in energy beside many of their compounds, so one that has been made can seem unstable, most of all where that element is among its competing phases.", "r²SCAN can give a metal moments that are too large, or that the real one lacks, and can choose the wrong order."], "values": {"band_gap_eV": 0.0}, "structure": {"cell": {"a": 6.683, "b": 3.889, "c": 12.445, "beta": 90.12}, "sites": [["Zr", "4i", 0.3321, 0, 0.3857], ["Zr", "4i", 0.3344, 0, 0.115], ["Fe", "4i", 0.0043, 0, 0.2277], ["P", "2a", 0, 0, 0], ["P", "2c", 0, 0, 0.5], ["P", "4i", 0.3325, 0, 0.7476]], "relaxed_in": "r²SCAN", "starting_structure": "a guess, made by putting other elements into another crystal's structure, and relaxing or resizing it with learned potentials"}, "ground_state": {"method": "r²SCAN", "program": "dft", "energy_above_hull_meV_per_atom": 79, "band_gap_eV": 0.0, "magnetic_order": "antiferromagnetic"}, "notes_on_the_results": {"notes": ["The valence and conduction bands overlap, by at least 0.40 eV.", "The remaining notes are on the crystal's structure and ground state.", "The crystal's relaxation began in space group P6_3/mmc with 10 atoms in the primitive cell, and didn't keep that symmetry.", "Against the structure on which the magnetic orders were first compared, the lowest one's relaxation shifts atoms by up to 0.28 Å."]}, "run_times": {"this_property": ["HSE06 single point with band energies (20 atoms, 48 k-points, bands at 12 k-points, spin-polarised): 3.3 min on 16 vCPUs (AMD EPYC).", "HSE06 single point (20 atoms, 48 k-points, spin-polarised): 53 s on 16 vCPUs (AMD EPYC).", "Together these used 67 vCPU-minutes."]}}